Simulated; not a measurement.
{"formula": "Ba3Pt2Ga2", "space_group": "Immm", "property": "orbital make-up of the electronic states", "method": {"name": "r²SCAN, with Löwdin's projections of the states", "program": "our DFT code", "known_error": "In our tests on 61 crystals, our DFT code and VASP agreed within 0.05 eV on a centre and 1 point on a share nine times in ten, but another choice of orbitals often changes a share by 10 to 60% of itself, and typically moves a centre by 0.1 eV, or by 0.3 for an early metal's d and 0.7 for a metal's p."}, "notes": ["Our DFT code projects the states on free atoms' orbitals, made orthogonal by Löwdin's method, and our own script averages over energy, so counts and shares are approximate.", "A shell's centre is the mean energy of the middle 80% of its filled states, over all its element's atoms, and its marks are the means around their 10% and 90% points. Its count includes its share of the bonds, so a formally empty shell has one too.", "Energies are from the Fermi level, and states are counted down to −12 eV, or −17 for Ba 5p, Ga 4s and Ga 4p. A shell may have gaps between its marks, so its centre is a mean and needn't be a level. Weight in a distant band can pull a mark far out, and the centre too.", "Densities of states are of both spins, and are converged to about 5%, except beside narrow peaks and in dips. Those at the Fermi level are averaged over about 0.1 eV, so beside a steep edge they take in its tail.", "The rest of the states lies in shells that aren't named, such as most elements' outer s, or in no orbital, as between the atoms. Most metals' empty p shells aren't projected on, so their neighbours' counts and shares take in part of that weight.", "The empty d shell of Ba is projected on for the shares, and not for the counts.", "The d shell of Ba is wide enough to take in part of the neighbours' states, so its weight at the Fermi level can be too high.", "These states are calculated without spin–orbit coupling, which would split Ba 5p and Pt 5d."], "structure": {"cell": {"a": 4.524, "b": 4.982, "c": 18.273}, "sites": [["Ba", "2a", 0, 0, 0], ["Ba", "4j", 0.5, 0, 0.1902], ["Pt", "4j", 0.5, 0, 0.367], ["Ga", "4i", 0, 0, 0.4301]], "relaxed_in": "r²SCAN", "starting_structure": "a calculated one from the Alexandria database"}, "values": {"filled_shells": {"Ba 5p": {"electrons_per_atom": 6.0, "centre_eV": -13.96, "lower_mark_eV": -14.3, "upper_mark_eV": -13.7}, "Pt 5d": {"electrons_per_atom": 9.3, "centre_eV": -2.93, "lower_mark_eV": -3.6, "upper_mark_eV": -2.3}, "Ga 4s": {"electrons_per_atom": 1.4, "centre_eV": -6.18, "lower_mark_eV": -7.8, "upper_mark_eV": -1.4}, "Ga 4p": {"electrons_per_atom": 2.6, "centre_eV": -2.3, "lower_mark_eV": -6.9, "upper_mark_eV": -0.2}}, "states_at_the_fermi_level_per_eV_per_atom": 0.58, "mean_states_per_eV_per_atom_in_ranges_from_the_fermi_level": {"−1.5 to 0 eV": 0.47, "−0.3 to 0 eV": 0.64, "0 to 0.3 eV": 0.66, "0 to 1.5 eV": 0.79}, "shares_at_the_fermi_level_percent": {"Ba 5d": 41, "Ga 4p": 32, "Pt 5d": 10, "Ga 4s": 2, "the rest": 14}, "states_at_the_fermi_level_per_eV_per_atom_of_its_element": {"Ba 5d": 0.56, "Pt 5d": 0.21, "Ga 4s": 0.048, "Ga 4p": 0.65}}, "ground_state": {"method": "r²SCAN", "program": "our DFT code", "energy_above_hull_meV_per_atom": 70, "magnetic_order": "none"}, "notes_on_the_results": {"notes": ["Within 1.5 eV of the Fermi level the density of states, per eV and atom and averaged over about 0.1 eV, is highest (1.00) at +1.35 eV. Within 1.5 eV of the Fermi level it is lowest (0.20) at the lower end of that range."]}, "run_times": {"this_property": ["Our DFT code, r²SCAN single point with density of states, 2 runs (7 atoms, 8×8×8 k-mesh, 15×15×15 k-mesh for the density of states): 36 to 43 s each on 16 vCPUs (AMD EPYC).", "Of these, the runs added for the analysis of the shells (methods run: r²SCAN) used 9.6 vCPU-minutes.", "Of these, the runs added for the analysis of the Fermi level (methods run: r²SCAN) used 11 vCPU-minutes.", "A calculation may also rest on runs that weren't added for it."]}}